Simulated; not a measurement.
{"formula": "ZrTiCo2", "space_group": "Fm-3m", "property": "plasma frequency and Fermi velocity", "method": {"name": "r²SCAN", "program": "The DFT code and BoltzTraP2 26.3.1", "known_error": "In our tests on 28 metals, its plasma frequencies missed the measured ones by 13% in the median and were mostly too high, most of all in the magnets Fe and FeSn, at 1.7 and 2.6 times the measured."}, "notes": ["The sums over the Fermi surface are at 300 K, without spin–orbit coupling. The plasma frequency is Drude's, unscreened. All electrons are taken to have one mean free path λ, which isn't calculated. Correlations that make electrons heavier are left out.", "These are the figures of the magnetic order that is given, and can change much with that order.", "The remaining notes are on the crystal's structure and ground state.", "r²SCAN puts the magnetic metals Cr, Fe and Co too low in energy beside many of their compounds, so one that has been made can seem unstable, most of all where that element is among its competing phases.", "r²SCAN can give a metal moments that are too large, or that the real one lacks, and can choose the wrong order."], "caution": "Some of these results are doubtful; see the notes after them.", "values": {"plasma_frequency_eV": 4.42, "rms_fermi_velocity_1e5_m_per_s": 4.57, "resistivity_times_mean_free_path_1e-16_ohm_m2": 12.2, "spin_polarisation_of_current_percent": 37}, "structure": {"cell": {"a": 6.214}, "sites": [["Zr", "4a", 0, 0, 0], ["Ti", "4b", 0.5, 0.5, 0.5], ["Co", "8c", 0.25, 0.25, 0.25]], "relaxed_in": "r²SCAN", "starting_structure": "a calculated one from the Alexandria database"}, "ground_state": {"method": "r²SCAN", "program": "dft", "energy_above_hull_meV_per_atom": 40, "magnetic_order": "ferromagnetic"}, "notes_on_the_results": {"notes": ["The mean plasma frequency is 3.66 eV for the majority spin and 2.47 eV for the minority spin, which add in squares. In these sums the two spins have 0.41 and 0.12 states per eV and atom, with root-mean-square velocities of 4.31 and 5.33 × 10⁵ m/s. With one relaxation time, the current's spin polarisation is 37%, in favour of the majority spin.", "These figures aren't quite converged: between the two densest k-meshes that were used, the plasma frequency differs by 3%.", "A check of the slopes at some points suggests that the interpolation makes the plasma frequency about 3% too low.", "The remaining notes are on the crystal's structure and ground state.", "The crystal's relaxation began in space group Pmmn with 8 atoms in the primitive cell, and ended within 0.03 Å of the higher symmetry of space group Fm-3m."]}, "run_times": {"this_property": ["r²SCAN single point with band energies, 22 runs (4 atoms, 15×15×15 k-mesh, spin-polarised): from 14 s (bands at 512 k-points) to 63 s (bands at 1,064 k-points) on 16 vCPUs (Intel Xeon), summing to 8.6 min.", "BoltzTraP2, band interpolation and Boltzmann transport, 3 runs (4 atoms, 7 bands): from 7 s (206 irreducible k-points) to 17 s (1,331 irreducible k-points) on 4 vCPUs (AMD EPYC), summing to 32 s.", "BoltzTraP2, band interpolation and Boltzmann transport, 2 runs (4 atoms, 7 bands): 39 s (3,736 irreducible k-points) and 5.6 min (10,648 irreducible k-points) on 32 vCPUs (AMD EPYC).", "Together these used 5.7 vCPU-hours."]}}